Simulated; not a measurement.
{"what": "The passage of one Au atom through monolayer 1H-WSe₂ with no defect, at 6% biaxial tension.", "series": ["Metals through monolayer 1H-WSe₂ with no defect, at 6% biaxial tension (the metal changes)", "Au through monolayer 1H-WSe₂ with no defect, under biaxial tension (the strain changes)"], "method": "Plane-wave PAW DFT in our DFT code, with a smooth cutoff about 450 eV, Gaussian smearing of 0.01 eV, a dipole correction and a search for lower electronic states at each minimum and top. Structures, and every value that names no other method, are from r²SCAN+rVV10 on Γ alone, at its own lattice constant. The values of HSE06+rVV10, rev-vdW-DF2, RPBE are single points at those structures, and not their own minima or saddles. HSE06's rVV10 has our DFT code's own fitted damping. RPBE has no dispersion. Each value under energies includes the change that r²SCAN+rVV10 gave on a Γ-centred 3×3 k-mesh. The periodic cell is neutral, with one guest, and the sheet free-standing, with no substrate, metal film or field. Energies are static, with no zero-point or thermal terms, and with collinear spin and no spin–orbit coupling.", "search": "The learned potential PET-MAD-S 1.6 proposed the structures: it dropped the atom on up to ten spots of each face (or of one, where they're alike) and put it at 16 random places in the sheet, all within 2.6 Å of the cell's middle, and relaxed 8 ways through, of which 1 had its minima relaxed in DFT. The minima and tops given here were then relaxed in r²SCAN+rVV10, with every atom free and the cell fixed, the tops by a climbing elastic band. The atom was also dropped on any of the usual sites that those lacked in r²SCAN+rVV10 itself. The path is the lowest over all those hops, which may be joined through copies by symmetry. Hops that looked far lower than the highest weren't climbed. No path was tried on which the atom stays behind in place of one of the sheet's, so a lower route may exist. The landings and the path were chosen on the coarser k-mesh. In choosing the deepest minimum, three more within 0.15 eV of the lowest were also compared on the finer one.", "lab_check": "The barriers are unchecked, as we found no measured one for a metal's passage through a known opening. Against related measurements, mostly on supported sheets or bulk crystals, r²SCAN+rVV10 missed two of our marks. Taking a top under the free atom's energy plus 0.3 eV as passable, it gave 4 of 5 reported outcomes (3 of them inferred with DFT's help), but not the only one that was blocked, Au at bilayer silica. For K on graphene it gave a binding 46% (0.46 eV) stronger, and a height just over 7% lower, than those on graphite, against marks of 25% and 7%. It met our marks on 6 bond lengths in graphene's holes (1.2% off on average; 4 are EXAFS fits of N-doped carbon powders) and on adatoms' sites and magnetism (5 of 6 right, but not Co's site).", "known_errors": "The search can miss a lower path or minimum. A second one, with other random starts and twice the effort, moved 5 of 58 random cases' barriers by over 0.1 eV: one down by 0.4 eV (53%), and four up by 8 to 14%. Another learned potential led DFT to a barrier over 0.1 eV lower in 2 of 27 (by 4 to 5%), and to such a deeper minimum in 1 of 28 (by 7% of its binding). Cells about twice as large moved 10 barriers by 0.05 eV on average (1.5% of their mean, but 45% of the smallest), and their binding energies by up to 7%, though the cases that depend most on the k-mesh weren't among them. In 4 cases VASP, on the same structures, differed by up to 0.02 eV in the barrier (at most 8%) and up to 0.13 eV in the binding energy (29% of that one).", "definitions": "A minimum counts if the guest has pulled none of the sheet's atoms from its place, or else only where no other was found. A landing is the lowest such one that an atom dropped from that side relaxed into, which can lie within the sheet, or at which the proposed paths stopped at over 2.2 Å from the middle on that side, if the way from there has the same top. A barrier is the path's top over that landing, so it leaves out the energy to get away again afterwards. The binding energy is the free atom's and the empty sheet's, less that of the deepest minimum that counts, which needn't lie on the path. A height is over the sheet's middle plane, as that lies about the atom. The solid metal is fcc Au.", "empty_sheet": {"cell": "W27Se54", "unstrained_lattice_constant_A": 3.299, "faces_are_alike": true, "widest_straight_channel_radius_to_the_nuclei_A": 2.02, "cell_moment_muB": {"r²SCAN+rVV10": 0.0, "HSE06+rVV10": 0.0, "rev-vdW-DF2": 0.0, "RPBE": 0.0}, "highest_filled_and_lowest_empty_level_from_the_upper_vacuum_eV": {"r²SCAN+rVV10": [-5.33, -4.56], "HSE06+rVV10": [-5.57, -4.47]}}, "free_atom_moment_muB": {"r²SCAN+rVV10": 1.0, "HSE06+rVV10": 1.0, "rev-vdW-DF2": 1.0, "RPBE": 1.0}, "energies": {"barrier_from_above_eV": {"r²SCAN+rVV10": 1.18, "HSE06+rVV10": 1.09, "rev-vdW-DF2": 1.46, "RPBE": 1.97}, "binding_energy_eV": {"r²SCAN+rVV10": 1.0, "HSE06+rVV10": 0.85, "rev-vdW-DF2": 0.9, "RPBE": 0.28}, "top_over_the_free_atom_eV": {"r²SCAN+rVV10": 0.18, "HSE06+rVV10": 0.24, "rev-vdW-DF2": 0.55, "RPBE": 1.69}, "deepest_minimum_over_the_solid_metal_eV": {"r²SCAN+rVV10": 2.82}, "top_over_the_solid_metal_eV": {"r²SCAN+rVV10": 3.99}}, "agreement": {"barrier_from_above": "The 4 functionals span 0.88 eV (75% of r²SCAN+rVV10's value), and agree on the sign.", "binding_energy": "The 4 functionals span 0.72 eV (72% of r²SCAN+rVV10's value), and agree on the sign.", "top_over_the_free_atom": "The 4 functionals span 1.51 eV (839% of r²SCAN+rVV10's value), and agree on the sign."}, "rates": {"about": "log₁₀ of the passages a second of an atom at the upper landing, by Arrhenius's law with an assumed, and not calculated, attempt frequency of 10¹³ per second. It leaves out getting away on the far side, and the atom's leaving by easier ways.", "at_100_C": {"r²SCAN+rVV10": -2.9, "HSE06+rVV10": -1.7, "rev-vdW-DF2": -6.7, "RPBE": -13.6, "spread_in_decades": 11.9}, "at_400_C": {"r²SCAN+rVV10": 4.2, "HSE06+rVV10": 4.8, "rev-vdW-DF2": 2.1, "RPBE": -1.7, "spread_in_decades": 6.6}}, "landing_from_above": {"height_A": 3.57, "nearest_neighbours_A": {"Se": [2.78, 2.8, 2.87]}, "guest_hirshfeld_moment_muB": 0.52, "guest_bader_charge_e": -0.08, "largest_move_of_a_sheet_atom_A": 0.02, "cell_moment_muB": {"r²SCAN+rVV10": 1.0, "HSE06+rVV10": 1.0, "rev-vdW-DF2": 1.0, "RPBE": 1.0}, "highest_filled_and_lowest_empty_level_from_the_upper_vacuum_eV": {"r²SCAN+rVV10": [-5.04, -4.62], "HSE06+rVV10": [-5.09, -4.51]}}, "top_of_the_path": {"height_A": -1.09, "nearest_neighbours_A": {"Se": [2.44, 2.46, 2.74], "W": [2.61, 2.75, 2.82]}, "guest_hirshfeld_moment_muB": 0.04, "guest_bader_charge_e": -0.28, "sheet_bonds_opened": ["Se–W from 2.58 to 3.13 Å", "Se–W from 2.58 to 4.22 Å"], "largest_move_of_a_sheet_atom_A": 1.0, "cell_moment_muB": {"r²SCAN+rVV10": 1.0, "HSE06+rVV10": 1.0, "rev-vdW-DF2": 1.0, "RPBE": 1.0}, "highest_filled_and_lowest_empty_level_from_the_upper_vacuum_eV": {"r²SCAN+rVV10": [-5.34, -4.94], "HSE06+rVV10": [-5.62, -4.8]}, "energy_of_bending_the_sheet_alone_eV": 4.4}, "path": {"about": "From above to below, in r²SCAN+rVV10, without the finer mesh. Energies count from the landing from above, and the images' include the smearing's entropy.", "steps": [{"minimum_eV": 0.0, "height_A": 3.57, "nearest_neighbours_A": {"Se": [2.78, 2.8, 2.87]}}, {"hop": "climbed", "top_eV": 0.68, "images_height_A": [3.57, 3.65, 3.55, 2.86, 2.5, 2.21, 1.95, 1.32, 1.13], "images_eV": [0.0, 0.04, 0.09, 0.34, 0.68, 0.68, 0.67, 0.59, 0.57], "images_cell_moment_muB": [1.0, 1.0, 1.0, 1.0, 1.0, 1.0, 1.0, 1.0, 1.0]}, {"minimum_eV": 0.57, "height_A": 1.13, "nearest_neighbours_A": {"Se": [2.47, 2.47, 2.63], "W": [2.56, 2.64, 2.7]}}, {"hop": "climbed", "top_eV": 1.09, "images_height_A": [1.13, 1.13, 1.09, 0.88, 0.71, 0.32, -0.35, -0.72], "images_eV": [0.57, 0.57, 1.09, 0.24, 0.01, 0.21, 0.2, 0.01], "images_cell_moment_muB": [1.0, 1.0, 1.0, 1.0, 1.0, 1.0, 1.0, 1.0], "its_dips_relaxed": [{"minimum_eV": 0.01, "height_A": 0.72, "nearest_neighbours_A": {"Se": [2.51, 2.53], "W": [2.72, 2.72, 2.78]}}]}, {"minimum_eV": 0.01, "height_A": -0.72, "nearest_neighbours_A": {"Se": [2.51, 2.53], "W": [2.72, 2.72, 2.78]}}, {"hop": "climbed", "top_eV": 1.09, "images_height_A": [-0.72, -1.09, -1.14, -1.94, -2.37, -2.62, -3.18, -3.64, -3.57], "images_eV": [0.01, 1.09, 0.57, 0.67, 0.66, 0.59, 0.15, 0.06, 0.0], "images_cell_moment_muB": [1.0, 1.0, 1.0, 1.0, 1.0, 1.0, 1.0, 1.0, 1.0], "its_dips_relaxed": [{"minimum_eV": 0.57, "height_A": -1.13, "nearest_neighbours_A": {"Se": [2.47, 2.47, 2.63], "W": [2.56, 2.64, 2.7]}}]}, {"minimum_eV": 0.0, "height_A": -3.57, "nearest_neighbours_A": {"Se": [2.78, 2.8, 2.87]}}]}, "structures": {"about": "Cartesian positions in Å, from r²SCAN+rVV10, of the guest and of 24 of the sheet's atoms about its way.", "cell": [[15.737, 9.086, 0.0], [-15.737, 9.086, 0.0], [0.0, 0.0, 17.0]], "empty": ["W 3.50 2.02 0.00", "W 0.00 2.02 0.00", "Se 1.75 1.01 1.60", "Se 1.75 1.01 -1.60", "Se 0.00 4.04 1.60", "Se 0.00 4.04 -1.60", "W -3.50 -4.04 0.00", "Se -1.75 -5.05 1.60", "Se -1.75 -5.05 -1.60", "W 0.00 -4.04 0.00", "W -1.75 -1.01 0.00", "Se 0.00 -2.02 1.60", "Se 0.00 -2.02 -1.60", "W 1.75 -1.01 0.00", "Se 3.50 -2.02 1.60", "Se 3.50 -2.02 -1.60", "W -5.25 -1.01 0.00", "Se -3.50 -2.02 1.60", "Se -3.50 -2.02 -1.60", "Se -5.25 1.01 1.60", "Se -5.25 1.01 -1.60", "W -3.50 2.02 0.00", "Se -1.75 1.01 1.60", "Se -1.75 1.01 -1.60"], "landing_from_above": ["Au -0.06 -0.05 3.58", "W 3.51 2.03 0.00", "W 0.00 2.02 0.01", "Se 1.74 1.01 1.61", "Se 1.75 1.01 -1.59", "Se 0.00 4.04 1.61", "Se 0.00 4.04 -1.60", "W -3.50 -4.04 0.00", "Se -1.75 -5.05 1.60", "Se -1.75 -5.05 -1.60", "W 0.00 -4.06 -0.01", "W -1.75 -1.01 0.01", "Se 0.00 -2.01 1.61", "Se 0.00 -2.02 -1.59", "W 1.75 -1.01 0.01", "Se 3.50 -2.02 1.61", "Se 3.50 -2.02 -1.60", "W -5.25 -1.01 0.00", "Se -3.50 -2.02 1.61", "Se -3.50 -2.02 -1.60", "Se -5.25 1.01 1.60", "Se -5.25 1.01 -1.61", "W -3.51 2.03 -0.01", "Se -1.74 1.00 1.61", "Se -1.75 1.01 -1.59"], "top_of_the_path": ["Au -0.44 -0.31 -1.23", "W 3.52 2.01 -0.06", "W 0.00 2.25 -0.16", "Se 1.71 0.95 1.39", "Se 1.87 1.05 -1.77", "Se 0.03 4.13 1.57", "Se 0.01 4.27 -1.68", "W -3.59 -4.11 0.02", "Se -1.72 -5.03 1.57", "Se -1.76 -5.07 -1.59", "W 0.11 -4.18 -0.08", "W -2.64 -0.57 0.16", "Se -0.09 -2.02 1.28", "Se 0.47 -2.47 -1.97", "W 1.96 -1.16 -0.19", "Se 3.54 -2.06 1.58", "Se 3.72 -2.14 -1.69", "W -5.38 -1.19 0.04", "Se -3.70 -2.18 1.74", "Se -3.64 -2.13 -1.59", "Se -5.19 0.94 1.61", "Se -5.24 0.96 -1.51", "W -3.49 2.21 0.03", "Se -1.69 1.31 1.60", "Se -1.92 1.54 -1.81"]}, "run_times": ["relaxation with r²SCAN+rVV10 in our DFT code (3 atoms): 8 s on 8 vCPUs (AMD EPYC).", "starting structures, relaxed by the learned potential PET-MAD-S 1.6 (81 atoms): 40 s on 4 vCPUs (AMD EPYC).", "r²SCAN+rVV10 relaxations in our DFT code, with searches for lower electronic states, 10 runs (81 to 82 atoms): 154 to 871 s each on 16 vCPUs (AMD EPYC, Intel Xeon).", "a search for resting places and paths, by the learned potential PET-MAD-S 1.6 (82 atoms): 2,234 s on 8 vCPUs (AMD EPYC).", "r²SCAN+rVV10 climbing elastic band in our DFT code, with a search for lower electronic states at its top, 3 runs (82 atoms): 2,421 to 3,024 s each on 16 vCPUs (AMD EPYC, Intel Xeon).", "single points in our DFT code, with searches for lower electronic states, by r²SCAN+rVV10, rev-vdW-DF2, RPBE, 7 runs (1 to 82 atoms): 32 to 2,017 s each on 16 vCPUs (AMD EPYC, AMD EPYC 9755, Intel Xeon).", "HSE06+rVV10 single point in our DFT code, started from r²SCAN+rVV10's, with searches for lower electronic states, 2 runs (82 atoms): 39 to 88 s each on one H100.", "single points in our DFT code, with searches for lower electronic states, by r²SCAN+rVV10 (81 atoms): 1,176 s on 16 vCPUs (Intel Xeon).", "HSE06+rVV10 single point in our DFT code, started from r²SCAN+rVV10's, with searches for lower electronic states, 2 runs (1 to 81 atoms): 14 to 50 s each on one H200.", "r²SCAN+rVV10 relaxation of the solid metal in our DFT code (1 atoms): 7 s on 8 vCPUs (AMD EPYC)."]}